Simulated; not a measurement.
{"formula": "C12H12CoN10O10S2", "space_group": "P-1", "property": "band gap", "method": {"name": "HSE06, without phonons or spin–orbit coupling", "program": "dft", "known_error": "In our tests on 44 magnetic insulators of 3d metals, HSE06 missed the measured gap, mostly an edge of absorption, by 0.7 eV on average, and was usually too wide."}, "notes": ["The least direct gap is taken within one spin.", "Excitations within a partly filled d shell can absorb light far below this gap.", "Coordinates of k are in the reciprocal axes of the conventional cell.", "The remaining notes are on the crystal's structure and ground state.", "r²SCAN+rVV10 can choose the wrong magnetic order, or give one to a crystal that really has none."], "caution": "The crystal's structure or ground state is in some doubt; see the notes after the results.", "structure": {"cell": {"a": 6.45, "b": 8.771, "c": 9.958, "alpha": 64.41, "beta": 77.28, "gamma": 82.79}, "sites": [["Co", "1a", 0, 0, 0], ["C", "2i", 0.0353, 0.3641, 0.7299], ["C", "2i", 0.1626, 0.4987, 0.658], ["C", "2i", 0.1609, 0.9999, 0.6726], ["C", "2i", 0.2699, 0.3149, 0.8716], ["C", "2i", 0.2644, 0.783, 0.8589], ["C", "2i", 0.283, 0.9033, 0.6075], ["O", "2i", 0.2784, 0.9166, 0.0911], ["O", "2i", 0.3209, 0.0757, 0.2014], ["O", "2i", 0.3533, 0.8027, 0.317], ["O", "2i", 0.3892, 0.3489, 0.4329], ["O", "2i", 0.4003, 0.4737, 0.1529], ["N", "2i", 0.1044, 0.2508, 0.8614], ["N", "2i", 0.15, 0.9239, 0.828], ["N", "2i", 0.3183, 0.9334, 0.205], ["N", "2i", 0.3124, 0.4666, 0.749], ["N", "2i", 0.3505, 0.7649, 0.728], ["H", "2i", 0.1033, 0.6596, 0.3012], ["H", "2i", 0.0826, 0.1203, 0.6174], ["H", "2i", 0.1679, 0.6103, 0.553], ["H", "2i", 0.2934, 0.6933, 0.9687], ["H", "2i", 0.3296, 0.9154, 0.4924], ["H", "2i", 0.3615, 0.2589, 0.961], ["S", "2i", 0.5002, 0.599, 0.7186]], "relaxed_in": "r²SCAN+rVV10", "starting_structure": "a measured one from the Crystallography Open Database"}, "values": {"band_gap_eV": 4.24, "gap_type": "indirect", "valence_top_at": "zone-boundary point k = (0.5, 0.5, 0)", "conduction_bottom_at": "zone-boundary point k = (0.5, 0, 0.5)", "least_direct_gap_eV": 4.27, "least_direct_gap_at": "zone-boundary point k = (0.5, 0, 0)"}, "ground_state": {"method": "r²SCAN+rVV10", "program": "dft", "energy_above_hull_meV_per_atom": 451, "band_gap_eV": 1.65, "magnetic_order": "ferromagnetic", "kind_of_order_is_decided_in_this_method": false}, "notes_on_the_results": {"notes": ["Both edges belong to the minority spin.", "The remaining notes are on the crystal's structure and ground state.", "Its volume ends 6% smaller than in the measured structure from which it began. The calculation leaves out thermal and zero-point expansion.", "The magnetic order is undecided, since the lowest states are too close to rank with confidence."]}, "run_times": {"this_property": ["HSE06 single point with band energies (47 atoms, 18 k-points, bands at 6 k-points, spin-polarised): 2.5 min on 16 vCPUs (AMD EPYC)."]}}